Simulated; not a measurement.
{"formula": "Ag2GeS3", "space_group": "Cc", "property": "surface energy and band edges", "of": {"face": "(0 0 1)", "terminations": ["S, with 2 S at 0.37 Å beneath it as cut", "2 Ag, with Ge at 0.16 Å beneath it as cut"]}, "method": {"name": "r²SCAN on a slab", "program": "dft"}, "notes": ["The cut breaks 4.8 Ag–S (2.51 to 2.58 Å) and 2.4 Ge–S (2.34 Å) bonds per nm², for the two new faces together.", "The slab's two sides differ, so its energy and stress are their means, and any pair of numbers is in the order of the terminations.", "The slab is bare and stoichiometric. A learned potential (PET-OMat) chose its cut.", "The remaining notes are on the crystal's structure and ground state.", "r²SCAN puts Cu's and Ag's filled d levels too high, so such a compound's gap is typically 0.6 to 1.1 eV too narrow, and can close."], "caution": "Some of these results are doubtful; see the notes after them.", "values": {"mean_surface_energy_J_per_m2": null, "ionisation_energy_eV": null, "electron_affinity_eV": null}, "structure": {"cell": {"a": 6.739, "b": 12.371, "c": 6.639, "beta": 105.44}, "sites": [["Ag", "4a", 0, 0.0971, 0], ["Ag", "4a", 0.0213, 0.2593, 0.5112], ["Ge", "4a", 0.4751, 0.0804, 0.4801], ["S", "4a", 0.1058, 0.4334, 0.3427], ["S", "4a", 0.1252, 0.2753, 0.9027], ["S", "4a", 0.1406, 0.0812, 0.3997]], "relaxed_in": "r²SCAN", "starting_structure": "a calculated one from the Open Quantum Materials Database", "slab": {"atoms": 36, "thickness_A": 19.2, "surface_cell": {"a": 6.74, "b": 7.04, "gamma": 61.4}}}, "ground_state": {"method": "r²SCAN", "program": "dft", "energy_above_hull_meV_per_atom": 7, "magnetic_order": "none"}, "notes_on_the_results": {"notes": ["As cut, the slab has an electric field inside, from a polar cut or from charge that passes between its sides, and it wasn't relaxed. Another termination of this face needn't have one. Such a field tilts a slab's levels, and makes its energy depend on its thickness. So its figures are unreliable, and none is given as a value.", "The remaining notes are on the crystal's structure and ground state.", "Started from a learned potential's guess instead, DFT relaxes the crystal into another form, with space group Cc and 21.77 Å³ per atom, which is 7 meV per atom lower.", "The crystal lies 7 meV per atom above another structure of this formula, one from our own calculations in space group Cc too but with its atoms arranged differently."], "on_the_method": {"known_error": "None applies, since it gives no value."}}, "run_times": {"this_property": ["The learned potential PET-OMat, first guess at the structure, which DFT may not use (12 atoms): 8 s on 4 vCPUs (AMD EPYC).", "The learned potential PET-OMat, screening and relaxations of candidate slabs, 5 runs (at most 128 atoms): from 57 s (1 face) to 6.2 min (14 faces) on 16 vCPUs (AMD EPYC), summing to 13 min.", "r²SCAN single point, 25 runs: from 19 s (24 atoms, 25 k-points, cell with vacuum) to 8.7 min (120 atoms, 30 k-points, cell with vacuum) on 16 vCPUs (AMD EPYC), summing to 43 min.", "r²SCAN single point, 7 runs: from 20 s (24 atoms, 9 k-points, cell with vacuum) to 48 s (12 atoms, 160 k-points) on 4 vCPUs (AMD EPYC), summing to 3.8 min.", "r²SCAN relaxation in a fixed cell, 4 runs (16 k-points, cell with vacuum): from 30 s (24 atoms, 7 steps) to 58 s (36 atoms, 8 steps) on 16 vCPUs (AMD EPYC), summing to 2.6 min.", "r²SCAN single point with band energies, 2 runs (36 atoms, 25 k-points, bands at 20 k-points, cell with vacuum): 53 to 54 s each on 16 vCPUs (AMD EPYC).", "r²SCAN single point with band energies, 2 runs (12 atoms, bands at 1 k-point): 16 s (4×4×4 k-mesh) and 17 s (80 k-points) on 4 vCPUs (AMD EPYC).", "HSE06 single point with band energies (12 atoms, 4×4×4 k-mesh, bands at 1 k-point): 32 s on 16 vCPUs (AMD EPYC).", "HSE06 single point, 2 runs (24 atoms, 9 k-points, cell with vacuum): 59 s to 1.9 min each on 16 vCPUs.", "Together these used 17 vCPU-hours.", "These runs were for 10 cuts of its faces together."]}}